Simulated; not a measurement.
{"formula": "Cd4As2Br3", "space_group": "Pa-3", "property": "relaxed structure and ground state", "method": {"name": "MS2", "program": "VASP 6.6.1", "in_general": "The crystal is relaxed with density functional theory in VASP, a plane-wave PAW code, using MS2, a meta-GGA functional, with spin. DFT starts from a learned potential's guess (PET-MAD or PET-OMat) where that lies near the starting structure, and from the starting structure too where the guess goes far. A few collinear magnetic orders are tried wherever a moment survives, and the relaxation keeps the starting symmetry unless such an order lowers it. All this is at 0 K, for perfectly ordered crystals, without zero-point energy, spin–orbit coupling, a Hubbard U or long-range dispersion forces. VASP gives the energies, forces and stresses, and our own optimiser moves the atoms and the cell, with the stress corrected for the finite cutoff. In our tests, runs on one structure settled in states up to 0.17 eV per atom apart, and volumes were up to 8% too small."}, "structure": {"cell": {"a": 12.689}, "sites": [["Cd", "8c", 0.2204, 0.2204, 0.2204], ["Cd", "24d", 0.0129, 0.7491, 0.4709], ["As", "8c", 0.1039, 0.1039, 0.1039], ["As", "8c", 0.4457, 0.4457, 0.4457], ["Br", "24d", 0.0698, 0.7338, 0.685]], "relaxed_in": "MS2", "starting_structure": "a measured one from the Crystallography Open Database", "before_relaxation": {"space_group": "Pa-3", "cell": {"a": 12.625}, "sites": [["Cd", "8c", 0.2197, 0.2197, 0.2197], ["Cd", "24d", 0.0124, 0.7491, 0.4737], ["As", "8c", 0.1024, 0.1024, 0.1024], ["As", "8c", 0.4452, 0.4452, 0.4452], ["Br", "24d", 0.0683, 0.738, 0.6875]]}}, "values": {"volume_Å3_per_atom": 28.37, "density_g_per_cm3": 5.46, "formation_energy_eV_per_atom": -0.465, "band_gap_eV": 1.39, "least_direct_gap_eV": 1.39, "magnetic_order": "none"}, "measured": ["Measured at 150 K: a = 12.625 Å (Kars et al., Acta Crystallographica E, 2014; COD 2239407). The relaxed volume is 1.5% larger. In the measured cell, the relaxed fractional coordinates put every atom within 0.07 Å of its measured place."], "notes_on_the_results": {"notes": ["Relaxed Cd₄As₂Br₃: space group Pa-3, 72 atoms in the primitive cell, 28.37 Å³ per atom, 5.46 g/cm³", "Neighbours: Cd1 has 1 As at 2.56 Å and 3 Br at 2.76 Å [CdAsBr₃, with angles of 89 and 126°]. Cd2 has 2 As at 2.55 and 2.57 Å and 2 Br at 2.82 and 2.96 Å [CdAs₂Br₂, with angles of 85 to 141°]. As1 has 4 Cd (3 at 2.55 and 1 at 2.56 Å). As2 has 1 As at 2.39 Å and 3 Cd at 2.57 Å. Br has 3 Cd (1 at 2.76, 1 at 2.82 and 1 at 2.96 Å). The shortest Cd–Cd distance is 3.85 Å.", "Formation energy: −0.465 eV per atom, from hcp Cd (space group P6_3/mmc), grey As (space group R-3m) and solid Br₂ (space group Cmce).", "Magnetism: no moments survive from a start with parallel spins.", "Band gap (MS2): 1.39 eV, direct, at Γ."]}, "run_times": {"this_calculation": ["The learned potential PET-MAD, first guess at the structure, which DFT may not use (72 atoms): 17 s on 4 vCPUs (AMD EPYC).", "VASP, MS2 single point, 2 runs (72 atoms): 29 min (4 k-points, spin-polarised, light settings) and 62 min (3×3×3 k-mesh) on 16 vCPUs (AMD EPYC).", "The learned potential PET-OMat, finite-difference Hessian to precondition DFT's relaxation (72 atoms): 14 s on 4 vCPUs (AMD EPYC).", "VASP, MS2 relaxation (72 atoms, 4 k-points, 3 steps): 44 min on 16 vCPUs (AMD EPYC).", "VASP, MS2 single point with band energies (72 atoms, 2×2×2 k-mesh, bands at 8 k-points): 2.0 h on 16 vCPUs (AMD EPYC).", "Together these used 68 vCPU-hours."]}}